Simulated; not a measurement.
{"formula": "C11H8Br2", "space_group": "P2_1", "property": "effective masses", "method": {"name": "r²SCAN+rVV10 without spin–orbit coupling or phonons, as the bare bands' conductivity masses, averaged over each edge's carriers at 300 K", "program": "The DFT code and BoltzTraP2 26.3.1"}, "notes": ["A carrier's mass is the harmonic mean over directions.", "The distance to the next band is the least at one k-point, among the states within 0.1 eV of the edge.", "Coordinates of k are in the reciprocal axes of the conventional cell.", "The remaining notes are on the crystal's structure and ground state.", "In a crystal of molecules, the gap in r²SCAN+rVV10 was typically 35 to 45% narrower than by G₀W₀ in our tests."], "values": {"electron_mass_mₑ": 3.5, "electron_masses_by_direction_mₑ": {"at 20° from [101]": 2.7, "at 14° from [10−1]": 3.1, "along b": 6.5}, "electron_density_of_states_mass_mₑ": 3.5, "effective_density_of_conduction_states_at_300_K_per_cm3": 1.7e+20, "conduction_bottom_at": "Γ", "distance_to_the_next_conduction_band_eV": 0.0, "hole_mass_mₑ": 5.0, "hole_masses_by_direction_mₑ": {"along b": 2.9, "at 16° from the normal to the ab plane": 8.0, "at 16° from a": 8.3}, "hole_density_of_states_mass_mₑ": 6.2, "effective_density_of_valence_states_at_300_K_per_cm3": 3.9e+20, "valence_top_at": "near k = (0.43, 0, 0.23)", "distance_to_the_next_valence_band_eV": 0.0}, "structure": {"cell": {"a": 4.229, "b": 15.397, "c": 7.763, "beta": 100.48}, "sites": [["C", "2a", 0.0138, 0, 0.2217], ["C", "2a", 0.0377, 0.5518, 0.6399], ["C", "2a", 0.0698, 0.1368, 0.3687], ["C", "2a", 0.1069, 0.8847, 0.939], ["C", "2a", 0.1707, 0.0319, 0.0904], ["C", "2a", 0.2239, 0.1714, 0.2407], ["C", "2a", 0.2298, 0.9751, 0.9477], ["C", "2a", 0.2723, 0.1188, 0.1031], ["C", "2a", 0.3921, 0.0018, 0.8209], ["C", "2a", 0.4597, 0.9477, 0.6868], ["C", "2a", 0.477, 0.4012, 0.4279], ["H", "2a", 0.0697, 0.4335, 0.7812], ["H", "2a", 0.1296, 0.3778, 0.0271], ["H", "2a", 0.1151, 0.8541, 0.8141], ["H", "2a", 0.1599, 0.5258, 0.5402], ["H", "2a", 0.3094, 0.2379, 0.2488], ["H", "2a", 0.3958, 0.147, 0.0061], ["H", "2a", 0.4259, 0.3608, 0.5309], ["H", "2a", 0.4811, 0.0679, 0.8201], ["Br", "2a", 0.0035, 0.7065, 0.4399], ["Br", "2a", 0.3806, 0.8074, 0.1133]], "relaxed_in": "r²SCAN+rVV10", "starting_structure": "a measured one from the Crystallography Open Database"}, "ground_state": {"method": "r²SCAN+rVV10", "program": "dft", "energy_above_hull_meV_per_atom": 268, "magnetic_order": "none"}, "notes_on_the_results": {"notes": ["The interpolation failed our checks on a uniform k-mesh of 135 points, so these masses are from one of 288, with any finer points near the band edges."], "on_the_method": {"known_error": "We have no test on crystals of molecules or on bands as narrow as its electrons' and holes', whose masses depend strongly on the functional, and whose real carriers often hop as small polarons."}}, "run_times": {"this_property": ["r²SCAN+rVV10 single point with band energies, 13 runs (42 atoms, 24 k-points): from 6 s (bands at 13 k-points) to 2.1 min (bands at 617 k-points) on 16 vCPUs, summing to 10 min.", "BoltzTraP2, band interpolation and Boltzmann transport (42 atoms, 4 bands, 228 irreducible k-points): 4 s on 4 vCPUs (Intel Xeon).", "BoltzTraP2, band interpolation and Boltzmann transport (42 atoms, 4 bands, 2,057 irreducible k-points): 71 s on 32 vCPUs (Intel Xeon).", "Together these used 3.4 vCPU-hours."]}}